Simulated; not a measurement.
{"title": "SiCl₃CH₃(g) → SiCl₂CH₃* + Cl*, at an atom of a step's edge and a top atom bonded to it (bare Si and bare C) on otherwise H-covered 4H-SiC(000-1) with bilayer steps", "sort": "dissociative adsorption", "process": "epitaxy on 4H-SiC from the vapour, or its doping, pretreatment or contamination", "equation": "SiCl₃CH₃(g) → SiCl₂CH₃* + Cl*", "surface": "H-covered 4H-SiC(000-1) with bilayer steps: the face that ends in C, with a strip of the top bilayer, four zigzag chains wide, that runs along ⟨11-20⟩ and repeats every eight. The slab is two atomic layers thinner between the strips. The site is at the edge that ends in atoms with one dangling bond each. At the other edge, a top atom of Si is bonded to the lower terrace, and one of C bears two H. The terraces are far narrower than an off-axis wafer's, and only one of the polytype's two sorts of bilayer is on top. Each dangling bond bears H, except at the reacting site. The site is an atom of a step's edge and a top atom bonded to it (Si and C), which are bare. What it costs to uncover a site isn't counted. In the equation, * marks a group on the surface.", "molecules": ["methyltrichlorosilane"], "series": [{"series": "dissociative adsorption, as the reaction changes (crystal: 4H-SiC; face: (000-1) with bilayer steps; cover of the other sites: H; at an atom of a step's edge and a top atom bonded to it (bare Si and bare C))", "what_changes": "the reaction", "here": "SiCl₃CH₃(g) → SiCl₂CH₃* + Cl*"}, {"series": "dissociative adsorption, as the site changes (reaction: SiCl₃CH₃(g) → SiCl₂CH₃* + Cl*; crystal: 4H-SiC; face: (000-1) with bilayer steps; cover of the other sites: H)", "what_changes": "the site", "here": "at an atom of a step's edge and a top atom bonded to it (bare Si and bare C)"}, {"series": "dissociative adsorption, as the face changes (reaction: SiCl₃CH₃(g) → SiCl₂CH₃* + Cl*; crystal: 4H-SiC; cover of the other sites: H; site: an atom of a step's edge and a top atom bonded to it)", "what_changes": "the face", "here": "(000-1) with bilayer steps, at an atom of a step's edge and a top atom bonded to it (bare Si and bare C)"}], "method": {"slab": "The slab has 6 atomic layers, and was built at the bulk's r²SCAN+rVV10 lattice constants. Its lowest two layers are held, as is the underside's ending of H. The top's reconstruction and cover were chosen, and weren't tested against others. For this record DFT relaxed all but the 96 held atoms of the slab's 230 (Si₈₀C₈₀H₇₀), in a periodic cell of 12.30 by 21.30 Å at 90° (2.62 nm²) that is 25 Å high.", "dft": "Plane-wave PAW DFT in our DFT code, with a cutoff of 510 eV (around which the plane waves fade out), the single k-point (0.25, 0.25), Gaussian smearing of 0.02 eV and a dipole correction. Each gas is one molecule in a box, at the same cutoff. Structures were converged on r²SCAN+rVV10's own forces, to 0.03 eV/Å unless a doubt says otherwise, by our optimiser, in which a learned potential only chooses the next point. Each energy is then a single point with a search for lower electronic states, magnetic ones included. The values in HSE06-D3(BJ), rev-vdW-DF2, RPBE and ωB97M-V are such single points on r²SCAN+rVV10's structures, and not those methods' own minima or saddles. RPBE has no dispersion term, so can put a state that dispersion binds, as it does a large adsorbed molecule, far too high.", "search": "Paths were searched with the potential PET-MAD (PET-MAD-S 1.6, learned from r²SCAN without spin), with D3(BJ) added. From 2 choices of reacting atoms it relaxed 103 poses with the bonds half made, tried to climb from 15 of them to saddles, and drove the bonds from 10 other starts, and found 8 paths, repeats included. The choices were of these sorts: SiCl₂CH₃ goes to the Si atom and Cl to the C atom; SiCl₂CH₃ goes to the C atom and Cl to the Si atom. 3 of the lowest paths were then tried in DFT. The record gives one that runs downhill from the gas if there is one, and otherwise the lowest, preferring those without side reactions. Each saddle has a negative curvature in DFT, and was followed down on both sides. A lower path, or another reaction altogether, may exist. Any barrier between the gas and the path's start wasn't searched for in DFT.", "zero_point_terms": "They are harmonic, from the vibrations of 18 atoms at and around the reacting bonds, with all the others held. Each is for r²SCAN+rVV10's own states, and needn't suit a method whose value is between others.", "warnings": "The optimiser's points go through the program's interface for dynamics, which can warn of a trajectory's energy whenever the search jumps to an unrelated structure. A real change of electronic state at a given structure shows against its single point, and is then listed as a doubt."}, "known_errors": ["This sort of step missed our check against measurements. Against 3 measured activation energies of hydrides' and HCl's sticking on Si(001) and Ge(001), with zero-point terms added and the lowest of our mechanisms for each, r²SCAN+rVV10 was off by 0.33 eV on average (98% of their mean size), and too low in each. On the same structures the error was 0.26 eV (77%) in HSE06-D3(BJ), 0.21 eV (62%) in rev-vdW-DF2, 0.19 eV (57%) in RPBE. An apparent activation energy of sticking is only a rough measure of the saddle's energy from the gas.", "In 94 random steps of this kind, a second search with two to four times the tries found a path more than 0.1 eV lower, or one with no barrier, in 6, where barriers averaged 1.0 eV. Six slower ones hadn't ended, and neither search can find a mechanism that wasn't among its routes.", "On our structures, mostly of non-metals, VASP's single points repeated 133 of r²SCAN+rVV10's barriers to 0.008 eV on average (1% of their mean size), and 159 reaction energies to 0.012 eV (1%). A finer k-mesh moved such values by under 0.01 eV on average (under 1%), and by 0.17 eV at most.", "Energies are electronic ones, extrapolated to no smearing, with no zero-point, thermal or entropy terms and no spin–orbit coupling. They hold for this slab and coverage, and the slab's size wasn't varied for this case."], "reacting_bonds": {"site_and_mechanism": "SiCl₂CH₃ goes to the C atom and Cl to the Si atom", "bonds_to_form": ["Si231–C2", "Cl236–Si19"], "bonds_to_break": ["Si231–Cl236"]}, "outcome": "One saddle was found on the path.", "values": [{"quantity": "barrier", "definition": "The energy of the saddle less that of the path's start.", "eV": {"r²SCAN+rVV10": 0.19, "HSE06-D3(BJ)": 0.12, "rev-vdW-DF2": 0.18, "RPBE": 0.46, "ωB97M-V": 0.15}, "agreement": "The slab's 4 methods with dispersion span 0.07 eV, or 37% of r²SCAN+rVV10's value.", "zero_point_term_to_add_eV": {"r²SCAN+rVV10": 0.01}}, {"quantity": "saddle's energy from the gas", "definition": "The energy of the saddle less that of the reactants apart. It's negative where the saddle lies below the gas's level.", "eV": {"r²SCAN+rVV10": -0.35, "HSE06-D3(BJ)": -0.59, "rev-vdW-DF2": -0.34, "RPBE": 0.62, "ωB97M-V": -0.5}, "agreement": "The slab's 4 methods with dispersion agree on the sign, and span 0.25 eV, or 71% of r²SCAN+rVV10's value. RPBE, without dispersion, has the opposite sign to r²SCAN+rVV10.", "zero_point_term_to_add_eV": {"r²SCAN+rVV10": 0.03}}, {"quantity": "reverse barrier", "definition": "The energy of the saddle less that of the path's end.", "eV": {"r²SCAN+rVV10": 2.88, "HSE06-D3(BJ)": 2.98, "rev-vdW-DF2": 2.74, "RPBE": 2.41, "ωB97M-V": 2.99}, "agreement": "The slab's 4 methods with dispersion span 0.25 eV, or 9% of r²SCAN+rVV10's value.", "zero_point_term_to_add_eV": {"r²SCAN+rVV10": -0.04}}, {"quantity": "largest rise", "definition": "Each method's own largest rise from one state to a later one, between the reactants and the products, among the states that it calculated. In r²SCAN+rVV10 it's from the path's start to the saddle.", "eV": {"r²SCAN+rVV10": 0.19, "HSE06-D3(BJ)": 0.12, "rev-vdW-DF2": 0.18, "RPBE": 0.62, "ωB97M-V": 0.15}, "agreement": "The slab's 4 methods with dispersion span 0.07 eV, or 37% of r²SCAN+rVV10's value.", "zero_point_term_to_add_eV": {"r²SCAN+rVV10": 0.01}}, {"quantity": "adsorption energy", "definition": "The energy of the path's start less that of the reactants apart. It's negative where the gas binds, before it reacts. Only places near the reacting sites were searched.", "eV": {"r²SCAN+rVV10": -0.54, "HSE06-D3(BJ)": -0.71, "rev-vdW-DF2": -0.52, "RPBE": 0.15, "ωB97M-V": -0.65}, "agreement": "The slab's 4 methods with dispersion agree on the sign, and span 0.19 eV, or 35% of r²SCAN+rVV10's value. RPBE, without dispersion, has the opposite sign to r²SCAN+rVV10.", "zero_point_term_to_add_eV": {"r²SCAN+rVV10": 0.02}}, {"quantity": "reaction energy", "definition": "The energy of the path's end less that of the reactants apart. It's negative where the step releases energy. The product is the minimum in which this path ends, and may not be the lowest.", "eV": {"r²SCAN+rVV10": -3.23, "HSE06-D3(BJ)": -3.58, "rev-vdW-DF2": -3.08, "RPBE": -1.79, "ωB97M-V": -3.49}, "agreement": "The slab's 4 methods with dispersion agree on the sign, and span 0.50 eV, or 15% of r²SCAN+rVV10's value. RPBE, without dispersion, has the same sign as r²SCAN+rVV10.", "zero_point_term_to_add_eV": {"r²SCAN+rVV10": 0.06}}], "rate_constants": {"about": "log₁₀ of rates in s⁻¹ over one saddle at one site, by harmonic transition-state theory. Each takes its method's energies, and r²SCAN+rVV10's quantum vibrations of the atoms that the zero-point terms cover, with those under 50 cm⁻¹ raised to that. The spread is that of the methods with dispersion. It isn't the whole error, since tunnelling, other paths, anharmonic motion and the other atoms' entropy are left out. None is given where a barrier is too low for the theory, or from a molecule that the method binds by under 3kT. They haven't been checked against measurements, and aren't rates of growth or etching.", "tables": [{"of": "From the gas over the saddle. It's for a free site and an ideal gas at 1 Torr, and holds while adsorbed molecules mostly desorb again. None is given where they would mostly fill the site.", "rates": [{"celsius": 1100, "log10_per_second": {"r²SCAN+rVV10": 1.7, "HSE06-D3(BJ)": 2.6, "rev-vdW-DF2": 1.7, "RPBE": -1.9, "ωB97M-V": 2.3}, "spread_in_decades": 0.9}, {"celsius": 1350, "log10_per_second": {"r²SCAN+rVV10": 1.6, "HSE06-D3(BJ)": 2.4, "rev-vdW-DF2": 1.6, "RPBE": -1.4, "ωB97M-V": 2.1}, "spread_in_decades": 0.8}, {"celsius": 1600, "log10_per_second": {"r²SCAN+rVV10": 1.6, "HSE06-D3(BJ)": 2.3, "rev-vdW-DF2": 1.6, "RPBE": -1.0, "ωB97M-V": 2.0}, "spread_in_decades": 0.7}]}, {"of": "From the path's start over the saddle. The molecule can desorb instead, so this doesn't rank gases by how readily they react.", "rates": [{"celsius": 1100, "log10_per_second": {"r²SCAN+rVV10": 10.9, "HSE06-D3(BJ)": 11.2, "rev-vdW-DF2": 11.0, "RPBE": null, "ωB97M-V": 11.1}, "spread_in_decades": 0.3}, {"celsius": 1350, "log10_per_second": {"r²SCAN+rVV10": 11.1, "HSE06-D3(BJ)": 11.3, "rev-vdW-DF2": 11.1, "RPBE": null, "ωB97M-V": 11.2}, "spread_in_decades": 0.2}, {"celsius": 1600, "log10_per_second": {"r²SCAN+rVV10": 11.1, "HSE06-D3(BJ)": 11.3, "rev-vdW-DF2": 11.2, "RPBE": null, "ωB97M-V": 11.2}, "spread_in_decades": 0.2}]}, {"of": "Backwards from the path's end over the saddle.", "rates": [{"celsius": 1100, "log10_per_second": {"r²SCAN+rVV10": 2.9, "HSE06-D3(BJ)": 2.5, "rev-vdW-DF2": 3.4, "RPBE": 4.6, "ωB97M-V": 2.5}, "spread_in_decades": 0.9}, {"celsius": 1350, "log10_per_second": {"r²SCAN+rVV10": 4.5, "HSE06-D3(BJ)": 4.2, "rev-vdW-DF2": 5.0, "RPBE": 6.0, "ωB97M-V": 4.2}, "spread_in_decades": 0.8}, {"celsius": 1600, "log10_per_second": {"r²SCAN+rVV10": 5.7, "HSE06-D3(BJ)": 5.4, "rev-vdW-DF2": 6.1, "RPBE": 7.0, "ωB97M-V": 5.4}, "spread_in_decades": 0.7}]}]}, "states": {"about": "All of these are r²SCAN+rVV10's, unless a key names another method. An atom's number is its place in the cell, and a bonded neighbour is any atom within about 1.3 times the sum of the covalent radii, which at a saddle can be a mere contact. Energies count from the surface before the step, with any arriving gas far away. An imaginary wavenumber is from DFT's curvature along a direction that the optimiser's model gave, so its size is a lower limit. Stiff vibrations are the harmonic ones above 1300 cm⁻¹, of the atoms around the reacting bonds alone. A slab's gap and edges are those of the whole thin slab at its k-points, surface states and underside included, so they aren't the material's own. Those points omit Γ, so they can overstate even the slab's gap, and serve only to compare states. Where a molecule has no bound empty level, its LUMO is a state of its box. The dipole is the whole cell's, and is positive where its positive end is on top.", "in_order": [{"state": "the surface before the step", "is": "a minimum", "stiff_vibrations_per_cm": [2124, 3048], "bonded_neighbours_Å": {"C2": "Si19 1.74, Si18 1.82, Si22 1.85", "Si19": "C2 1.74, C3 1.83, C47 1.83"}, "bader_charges_e": {"C2": -2.78, "Si19": 2.72}, "gap_eV": {"r²SCAN+rVV10": 2.13, "HSE06-D3(BJ)": 2.8}, "band_edges_from_the_vacuum_eV": {"r²SCAN+rVV10": {"highest_filled": -4.41, "lowest_empty": -2.27}, "HSE06-D3(BJ)": {"highest_filled": -4.8, "lowest_empty": -2.0}}, "dipole_e_Å": 2.28}, {"state": "the arriving gas", "is": "a molecule of SiCH₃Cl₃", "lengths_Å": {"Si231–Cl236": 2.04}, "stiff_vibrations_per_cm": [1442, 1444, 3042, 3129, 3130], "bonded_neighbours_Å": {"Si231": "C232 1.84, Cl236 2.04, Cl238 2.04, Cl237 2.04", "Cl236": "Si231 2.04"}, "bader_charges_e": {"Si231": 2.99, "Cl236": -0.78}, "homo_lumo_gap_eV": {"r²SCAN+rVV10": 7.47, "HSE06-D3(BJ)": 8.01}}, {"state": "the path's start", "is": "a minimum", "energy_eV": -0.54, "lengths_Å": {"Si231–C2": 4.09, "Cl236–Si19": 3.18, "Si231–Cl236": 2.06}, "stiff_vibrations_per_cm": [1431, 1450, 2109, 2976, 3052, 3087, 3122], "bonded_neighbours_Å": {"C2": "Si19 1.74, Si18 1.82, Si22 1.85", "Si19": "C2 1.74, C3 1.82, C47 1.84", "Si231": "C232 1.83, Cl238 2.04, Cl237 2.04, Cl236 2.06", "Cl236": "Si231 2.06"}, "bader_charges_e": {"C2": -2.78, "Si19": 2.74, "Si231": 2.98, "Cl236": -0.78, "sum over the atoms from the gas": -0.01}, "gap_eV": {"r²SCAN+rVV10": 2.4, "HSE06-D3(BJ)": 3.05}, "dipole_e_Å": 2.33}, {"state": "the saddle", "is": "a saddle", "energy_eV": -0.35, "lengths_Å": {"Si231–C2": 3.01, "Cl236–Si19": 2.53, "Si231–Cl236": 2.15}, "angles_deg": {"Cl236–Si231–C2": 73, "Si231–Cl236–Si19": 94}, "imaginary_wavenumber_per_cm": 77, "stiff_vibrations_per_cm": [1429, 1447, 2105, 3032, 3070, 3124, 3167], "bonded_neighbours_Å": {"C2": "Si19 1.76, Si18 1.83, Si22 1.86", "Si19": "C2 1.76, C3 1.83, C47 1.85, Cl236 2.53", "Si231": "C232 1.84, Cl237 2.04, Cl238 2.08, Cl236 2.15", "Cl236": "Si231 2.15, Si19 2.53"}, "bader_charges_e": {"C2": -2.77, "Si19": 2.8, "Si231": 2.9, "Cl236": -0.77, "sum over the atoms from the gas": -0.07}, "gap_eV": {"r²SCAN+rVV10": 2.93, "HSE06-D3(BJ)": 3.57}, "dipole_e_Å": 2.21}, {"state": "the path's end", "is": "a minimum", "energy_eV": -3.23, "lengths_Å": {"Si231–C2": 1.87, "Cl236–Si19": 2.12, "Si231–Cl236": 3.44}, "stiff_vibrations_per_cm": [1442, 1450, 2173, 3037, 3066, 3117, 3151], "bonded_neighbours_Å": {"C2": "Si231 1.87, Si19 1.89, Si18 1.91, Si22 1.93", "Si19": "C3 1.84, C47 1.88, C2 1.89, Cl236 2.12", "Si231": "C232 1.85, C2 1.87, Cl238 2.08, Cl237 2.09", "Cl236": "Si19 2.12"}, "bader_charges_e": {"C2": -2.86, "Si19": 2.89, "Si231": 2.92, "Cl236": -0.8, "sum over the atoms from the gas": -0.14}, "gap_eV": {"r²SCAN+rVV10": 3.29, "HSE06-D3(BJ)": 3.89}, "dipole_e_Å": 1.98}]}, "structures": {"about": "Positions in Å of the reacting groups and the atoms that hold them, with the vacuum along +z. The slab is periodic in its plane, so two bonded atoms may be printed a cell apart. The minima and saddles are r²SCAN+rVV10's.", "the path's start": "C2 4.60 9.73 13.16; C3 7.69 9.73 13.12; Si18 3.11 8.89 12.52; Si19 6.09 9.18 12.44; Si22 4.61 11.48 12.57; C47 6.16 8.87 10.63; Si231 5.75 6.94 15.92; C232 4.15 7.81 16.06; H233 3.98 8.11 17.10; H234 4.18 8.70 15.41; H235 3.34 7.16 15.74; Cl236 6.14 6.39 13.97; Cl237 7.30 8.11 16.55; Cl238 5.79 5.22 17.02", "the saddle": "C2 4.60 9.72 13.18; C3 7.70 9.74 13.10; Si18 3.11 8.90 12.52; Si19 6.10 9.12 12.47; Si22 4.60 11.48 12.58; C47 6.16 8.86 10.64; Si231 5.20 8.05 15.61; C232 3.39 8.26 15.84; H233 3.17 8.06 16.90; H234 3.11 9.28 15.59; H235 2.82 7.57 15.23; Cl236 6.05 7.04 13.92; Cl237 6.29 9.63 16.29; Cl238 5.70 6.54 16.96", "the path's end": "C2 4.60 9.73 13.25; C3 7.71 9.75 13.10; Si18 3.06 8.87 12.51; Si19 6.15 8.92 12.56; Si22 4.61 11.53 12.56; C47 6.14 8.86 10.68; Si231 4.45 9.51 15.11; C232 3.71 7.92 15.72; H233 3.74 7.95 16.81; H234 2.67 7.83 15.41; H235 4.26 7.05 15.36; Cl236 6.22 7.03 13.51; Cl237 3.25 10.93 16.06; Cl238 6.23 9.76 16.14"}, "run_times": ["relaxations with the learned potential PET-MAD and D3(BJ) (230 atoms): 66 s on 8 vCPUs (AMD EPYC).", "search for the step's paths with the learned potential PET-MAD and D3(BJ) (238 atoms): 5,201 s on 16 vCPUs (AMD EPYC).", "r²SCAN+rVV10 relaxation in our DFT code, with the learned potential PET-MAD choosing the steps, 4 runs (230 to 238 atoms): 90 to 234 s each on 16 vCPUs (AMD EPYC, Intel Xeon).", "r²SCAN+rVV10 single point in our DFT code, with a search for lower electronic states, 7 runs (230 to 238 atoms): 146 to 333 s each on 16 vCPUs (AMD EPYC, AMD EPYC 9755).", "r²SCAN+rVV10 relaxation of a molecule in our DFT code, with the learned potential PET-MAD choosing the steps (8 atoms): 47 s on 8 vCPUs (Intel Xeon).", "r²SCAN+rVV10 single point of a molecule in our DFT code, with a search for lower electronic states (8 atoms): 38 s on 8 vCPUs (Intel Xeon).", "r²SCAN+rVV10 search for saddles and their ends in our DFT code, with the learned potential PET-MAD choosing the steps (238 atoms): 2,076 s on 16 vCPUs (Intel Xeon).", "rev-vdW-DF2 single point of a molecule in our DFT code, with a search for lower electronic states (8 atoms): 15 s on 8 vCPUs (AMD EPYC).", "RPBE single point of a molecule in our DFT code, with a search for lower electronic states (8 atoms): 8 s on 8 vCPUs (AMD EPYC).", "HSE06-D3(BJ) single point of a molecule in our DFT code, with a search for lower electronic states (8 atoms): 18 s on 8 vCPUs (AMD EPYC).", "ωB97M-V single point of a molecule in our DFT code, with a search for lower electronic states (8 atoms): 179 s on 8 vCPUs (AMD EPYC 9755).", "rev-vdW-DF2 single point in our DFT code, with a search for lower electronic states (230 atoms): 135 s on 16 vCPUs (AMD EPYC).", "RPBE single point in our DFT code, with a search for lower electronic states (230 atoms): 126 s on 16 vCPUs (Intel Xeon).", "HSE06-D3(BJ) single point in our DFT code, with a search for lower electronic states (230 atoms): 30 s on one H200.", "ωB97M-V single point in our DFT code, with a search for lower electronic states (230 atoms): 111 s on one H200.", "rev-vdW-DF2 single points on 3 structures in our DFT code, with a search for lower electronic states (238 atoms): 1,303 s on 16 vCPUs (Intel Xeon).", "RPBE single points on 3 structures in our DFT code, with a search for lower electronic states (238 atoms): 354 s on 16 vCPUs (AMD EPYC).", "HSE06-D3(BJ) single points on 3 structures in our DFT code, with a search for lower electronic states (238 atoms): 3,734 s on 16 vCPUs (Intel Xeon).", "a run of our DFT code that needed more memory (238 atoms): 1,672 s on 16 vCPUs (Intel Xeon).", "ωB97M-V single points on 3 structures in our DFT code, with a search for lower electronic states (238 atoms): 13,286 s on 32 vCPUs (AMD EPYC 9755).", "r²SCAN+rVV10 force constants by finite differences in our DFT code, 4 runs (230 to 238 atoms): 950 to 2,351 s each on 16 vCPUs (AMD EPYC).", "r²SCAN+rVV10 force constants by finite differences in our DFT code (8 atoms): 116 s on 8 vCPUs (AMD EPYC)."]}